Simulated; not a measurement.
{"formula": "NbRuGa", "space_group": "P-62m", "property": "Mössbauer parameters", "of": {"nucleus": "99Ru"}, "method": {"name": "r²SCAN", "program": "dft", "known_error": "In our tests its isomer shifts missed 11 measured ones by 0.06 mm/s on average, of a range of 1.9."}, "notes": ["The parameters are for atoms at rest. Velocities are for the γ ray of 89.4 keV. The coupling is eQVzz, for the excited level's tabulated quadrupole moment Q of +231 mb (Stone, IAEA, INDC(NDS)-0833, 2021). A site's number counts its element's sites in the structure's order.", "The isomer shift is against Ru metal, from the density at the nucleus by a straight line that is fitted to the measured shifts of 11 sites. Four of those are complex ions, which we calculated in salts of our own choice. We haven't compared this nucleus's calculated couplings with measured ones."], "values": {"sites": {"Ru1": {"isomer_shift_mm_per_s": -0.32, "quadrupole_coupling_mm_per_s": 0.86, "Vzz_1e21_V_per_m2": 11.1, "asymmetry": 0, "Vzz_axis": "along c"}, "Ru2": {"isomer_shift_mm_per_s": -0.02, "quadrupole_coupling_mm_per_s": 0.57, "Vzz_1e21_V_per_m2": 7.31, "asymmetry": 0, "Vzz_axis": "along c"}}, "mean_isomer_shift_mm_per_s": -0.12}, "structure": {"cell": {"a": 7.244, "c": 3.059}, "sites": [["Nb", "3f", 0.3762, 0, 0], ["Ru", "1a", 0, 0, 0], ["Ru", "2d", "1/3", "2/3", 0.5], ["Ga", "3g", 0.7127, 0, 0.5]], "relaxed_in": "r²SCAN", "starting_structure": "a calculated one from the Alexandria database"}, "ground_state": {"method": "r²SCAN", "program": "dft", "energy_above_hull_meV_per_atom": 96, "magnetic_order": "none"}, "notes_on_the_results": {"notes": ["By Löwdin's projections, Ru1's d orbitals hold 7.40 electrons, and dxy + dx²−y² − (dxz + dyz)/2 − dz² is +0.08, with z along the axis of Vzz; Ru2's d orbitals hold 7.33 electrons, and dxy + dx²−y² − (dxz + dyz)/2 − dz² is +0.12, with z along the axis of Vzz. These counts move charge from anions to cations, so they compare only between sites with like neighbours, and to about 0.03 electron. A positive imbalance makes Vzz more positive, but uneven p orbitals, which aren't counted, often outweigh it."]}, "run_times": {"this_property": ["r²SCAN single point with electric field gradients (9 atoms, 3,888 k-points): 14 s on 16 vCPUs (AMD EPYC).", "r²SCAN single point with electric field gradients (9 atoms, 1,701 k-points): 28 s on 4 vCPUs (AMD EPYC).", "r²SCAN single point (9 atoms, 784 k-points): 28 s on 4 vCPUs (AMD EPYC).", "Together these used 7.5 vCPU-minutes."]}}